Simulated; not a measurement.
{"formula": "NaBaRhH6", "space_group": "F-43m", "property": "spin–orbit splittings at the band edges", "method": {"name": "r²SCAN with spin–orbit coupling", "program": "dft", "known_error": "In our tests on 11 semiconductors with no atom heavier than tellurium, r²SCAN's split-off energies were typically 5% under the measured ones (in Carrier and Wei, arXiv:cond-mat/0403409), while its gaps are usually too narrow, and its spin splittings have had only one test against measurement (Sakano et al., arXiv:1205.3005)."}, "notes": ["The bands, and so the gap, were made self-consistent with spin–orbit coupling, with no atom moved.", "The remaining notes are on the crystal's structure and ground state.", "The gap in r²SCAN is typically 20 to 30% too narrow, by our tests."], "structure": {"cell": {"a": 7.775}, "sites": [["Na", "4a", 0, 0, 0], ["Ba", "4b", 0.5, 0.5, 0.5], ["Rh", "4c", 0.25, 0.25, 0.25], ["H", "24g", 0.0364, 0.25, 0.25]], "relaxed_in": "r²SCAN", "starting_structure": "a calculated one, made by putting other elements into a structure from the Materials Project or the Crystallography Open Database and relaxing it with the learned potential PET-OMat"}, "values": {"r²SCAN_gap_without_the_coupling_eV": 3.37, "r²SCAN_gap_with_the_coupling_eV": 3.26, "valence_top_at": "W", "conduction_bottom_at": "X", "valence_split_off_energy_eV": 0.2, "valence_spin_splitting_meV": 170, "conduction_spin_splitting_meV": 0, "conduction_spin_splitting_coefficient_α_eV_Å": "under 0.05"}, "ground_state": {"method": "r²SCAN", "program": "dft", "energy_above_hull_meV_per_atom": 0, "magnetic_order": "none"}, "notes_on_the_results": {"notes": ["Without the coupling, the valence edge at W has three levels within 101 meV. With it, the second pair of levels there lies 167 meV lower than the first, and the third 229 meV lower. That fits one threefold level which the crystal field has split, with a split-off energy of 196 meV, though the levels' orbitals weren't examined. The coupling has the reverse of its sign in p orbitals, so papers often give this energy a minus sign.", "Without the coupling, the conduction edge isn't a threefold level that lies clear of the other bands, so it gets no split-off energy.", "Spins at the valence edge: the next level's spin isn't opposed to the edge's. The edge and the nearest level with an opposed spin lie 167 meV apart. The edge is a valley away from the k-points at which time reversal makes them meet, so it has no linear coefficient.", "Spins at the conduction edge: the band's two branches lie within 1 meV of each other. Near X they have no splitting that is linear in k, or one with a coefficient under 0.05 eV Å. The fit gives about 0.040, which is too small to be resolved here."]}, "run_times": {"this_property": ["r²SCAN+SOC single point with band energies (9 atoms, 5×5×5 k-mesh, with a search for the band edges over many further k-points): 9 s on 16 vCPUs (Intel Xeon)."]}}